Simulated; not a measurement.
{"property": "XPS core-level shifts at a defect", "host": "monoclinic HfO₂", "formula": "HfO2", "space_group": "P2_1/c", "defect": "Nb on a site of Hf next to an interstitial H", "symbol": "Nb_Hf–H_i(0)", "charge": 0, "series": ["Core-level shifts of Nb in monoclinic HfO₂", "Core-level shifts of the host's atoms around a guest on a site of Hf next to an interstitial H in monoclinic HfO₂"], "method": "Every value is calculated by DFT, and not measured, in the plane-wave PAW program VASP 6.6.1. The cell has 144 sites, on a lattice from r²SCAN in our DFT code, with one mean-value k-point, a cutoff of 410 eV and the PAW files H, Hf_sv_GW, Nb_sv and O. The start is the lowest state of this charge in an earlier search of many sites, shapes and spins, in r²SCAN and HSE06. Its relaxation is in the meta-GGA r²SCAN, as a closed shell. That state's bonds, charges and core levels are used to choose at most three atoms, within 5.5 Å of the defect. On that structure, r²SCAN, the screened hybrid HSE06 and the GGA PBEsol give each one's binding energy as the difference of two total energies (ΔSCF), without and with a whole core hole. Its electron leaves the cell, the valence electrons relax, and the atoms and the other core electrons are held. The hole has no spin, and there is no spin–orbit coupling. Such an energy holds a constant of the PAW file, so only its shift is given, from a reference in the same supercell. Our own code aligns each cell with the perfect one by its far atoms' core levels, and takes out the potential of a charged defect's images, as Kumagai and Oba's point charges (Phys. Rev. B 89, 195205) in the crystal's calculated static permittivity. Bader charges are from critic2, with the smooth valence density summed in the whole density's basins, so they can differ from all-electron ones. The warm-ups start from neutral atoms' density, which in a charged cell draws a harmless warning from VASP's mixer (BRMIX).", "definitions": "A positive shift is to a higher binding energy. It's that between two peaks of one sample, with one Fermi level, in the limit of few defects. A defect that moves the Fermi level also moves all the peaks together, which isn't counted. A charged defect's own potential is counted, with no screening by free carriers or by a nearby defect of the other sign. The initial-state part is from the Kohn–Sham core level in the ground state, and the screening part is the rest, which is negative where the electrons screen the hole better than at the reference. The final state is the one that an SCF with a closed shell reached, and there are no satellites, widths or intensities. Few atoms lie beside a dilute defect, so a shift doesn't show that its peak could be seen. A small v is a vacancy.", "lab_check": "This method missed its lab check, whose mark was a mean miss of 25%. On 36 shifts of a host's atom with one or two known bonds changed, r²SCAN's mean miss was 0.63 eV, or 56% of the measured shifts' mean size (59% in HSE06 and 52% in PBEsol). Of the 34 that were measured at 0.3 eV or more, it gave 33 the right sign and 1 almost no shift, but it gave the smaller shift of Si–H in silicon the wrong sign. All are lines of O, C, Si, Ge or As, so no metal's line was checked, and none was measured at a lone defect in a bulk crystal. They are of the same bond at a surface, at an interface or in a film, where its strain, screening and charge differ. Our shift was too large in 13 of the 14 where our defect was charged (mostly O–H), and too small in 15 of the 22 where it was neutral. On 6 shifts between two forms of a guest, mostly in heavily doped or implanted samples, r²SCAN's mean miss was 2.55 eV (89%), with every sign right. Most of that miss is from two shifts in SiO₂ between forms of opposite charge, which it made about 2.5 times too large.", "known_error": "In our tests in r²SCAN, a cell about twice as large moved 35 shifts at 16 charged defects by a mean 0.02 eV (1.5% of their mean size) and at most 0.08, and 12 shifts at 6 neutral ones by a mean 0.04 eV (6%) and at most 0.15, at a deep defect in silicon. A cutoff of 600 eV with harder PAW files for the light elements moved 20 shifts by a mean 0.01 eV (0.7%). Like atoms' core levels in the perfect cells differ by up to 0.04 eV, and mostly by under 0.01, so a shift of under 0.1 eV means little. Searching 61 defects again, with three times the random moves, found a lower state at 7 of their 183 stable charges (4%).", "notes": ["H has no core level.", "In our tests on a few gas molecules, this PAW file for Hf, with its frozen core, made Hf 4f shifts from the HfO₂ molecule's line about 0.3 eV (19%) larger than all-electron ΔSCF's in PySCF."], "lines": [{"line": "Nb 3d", "atom": "Nb1", "which": "the defect's own Nb", "neighbours_in_r²SCAN": "1 H at 1.70 Å and 7 O at 1.96 to 2.29 Å", "Bader_charge_in_r²SCAN_e": 2.62, "against": "the line of Nb_Hf(+1) in the same crystal", "shift_eV": {"r²SCAN": -1.28, "HSE06": -1.47, "PBEsol": -1.22}, "agreement_between_methods": "The three methods agree on the sign. They span 0.25 eV, or 19% of their mean size.", "parts_in_r²SCAN_eV": {"initial_state": -1.22, "screening": -0.06}, "alignment_and_images_included_in_r²SCAN_eV": -0.17, "reference_sites_in_r²SCAN": [{"neighbours": "7 O at 1.93 to 2.24 Å", "Bader_charge_e": 2.83}]}, {"line": "O 1s", "atom": "O3", "which": "the O whose bonds the defect changes most, or one of several such, which is on or near a site of its own, 2.0 Å from the nearest part of the defect", "neighbours_in_r²SCAN": "1 Nb at 1.96 Å and 2 Hf at 2.09 to 2.18 Å", "Bader_charge_in_r²SCAN_e": -1.23, "against": "the line of O on the same kind of site in the perfect crystal", "shift_eV": {"r²SCAN": 0.28, "HSE06": 0.29, "PBEsol": 0.28}, "shift_from_the_mean_line_of_all_its_sites_eV": {"r²SCAN": 0.03, "HSE06": 0.03, "PBEsol": 0.04}, "agreement_between_methods": "The three methods agree on the sign. They span 0.01 eV, or 4% of their mean size.", "parts_in_r²SCAN_eV": {"initial_state": 0.51, "screening": -0.23}, "alignment_and_images_included_in_r²SCAN_eV": 0.02, "reference_sites_in_r²SCAN": [{"share": 0.5, "neighbours": "4 Hf at 2.14 to 2.25 Å", "Bader_charge_e": -1.35, "shift_from_the_mean_eV": 0.24}, {"is_this_atom's": true, "share": 0.5, "neighbours": "3 Hf at 2.04 to 2.14 Å", "Bader_charge_e": -1.29, "shift_from_the_mean_eV": -0.24}]}, {"line": "Hf 4f", "atom": "Hf19", "which": "of the Hf at and around the defect, the one with the largest initial-state shift, which is on or near a site of its own, 3.5 Å from the nearest part of the defect", "neighbours_in_r²SCAN": "7 O at 2.03 to 2.26 Å", "Bader_charge_in_r²SCAN_e": 2.65, "against": "the line of Hf in the perfect crystal", "shift_eV": {"r²SCAN": -0.16, "HSE06": -0.16, "PBEsol": -0.15}, "agreement_between_methods": "The three methods agree on the sign. They span 0.01 eV, or 6% of their mean size.", "parts_in_r²SCAN_eV": {"initial_state": -0.15, "screening": -0.01}, "alignment_and_images_included_in_r²SCAN_eV": 0.02, "reference_sites_in_r²SCAN": [{"neighbours": "7 O at 2.04 to 2.25 Å", "Bader_charge_e": 2.65}]}], "structure_in_r²SCAN": {"shape": "One Nb lies on a 7-fold site of Hf, with 1 H at 1.70 Å and 7 O at 1.96 to 2.29 Å. One H lies between the sites, with 1 Nb at 1.70 Å, 6 O at 2.10 to 2.39 Å and 1 Hf at 2.48 Å. Those two atoms are 1.70 Å apart.", "largest_force_eV_per_Å": 0.03, "triplet_above_the_closed_shell_at_this_structure_and_k_point_eV": 2.59, "nearest_and_most_shifted_atoms": {"columns": "atom, x, y and z (Å from the defect's middle), Bader charge (e), and initial-state shift (eV; Hf 4f, Nb 3d and O 1s) from its own site in the perfect crystal, or for one of the defect's own atoms from its reference", "rows": ["Nb1 0.377 0.055 -0.759 +2.62 -1.22", "H2 -0.376 -0.055 0.759 -0.29 –", "O3 -1.234 -1.019 -1.096 -1.23 +0.51", "O4 -0.623 1.751 -0.297 -1.25 +0.24", "O5 1.171 -1.451 0.531 -1.31 +0.08", "O6 -0.305 0.702 -2.679 -1.26 +0.10", "O7 -1.247 0.812 2.561 -1.28 -0.03", "O8 2.001 1.165 -1.782 -1.33 +0.00", "O9 1.628 1.108 0.778 -1.32 +0.07", "O10 1.509 -1.479 -2.024 -1.34 -0.02", "O11 -1.719 -1.886 1.505 -1.29 +0.01", "Hf12 0.008 2.194 1.734 +2.65 +0.12", "Hf13 -2.888 -0.366 2.221 +2.65 +0.01", "O14 0.654 -1.473 3.156 -1.35 +0.00", "Hf15 2.241 -0.377 2.187 +2.65 -0.01", "Hf16 0.019 -2.958 1.765 +2.65 +0.03", "Hf17 -2.462 -2.549 -0.382 +2.65 +0.12", "Hf18 2.665 2.650 -0.410 +2.65 -0.08", "Hf19 2.688 -2.536 -0.427 +2.65 -0.15", "O20 -3.550 -1.488 -2.022 -1.35 +0.10"]}, "references": {"Nb_Hf(+1)": "One Nb lies on a 7-fold site of Hf, with 7 O at 1.93 to 2.24 Å."}, "primitive_cell_Å": ["5.1136 0.0000 -0.0068", "0.0000 5.1816 0.0000", "-0.8647 0.0000 5.2237"], "supercell_matrix": [[-1, 2, -1], [1, 2, 1], [2, -1, -1]], "nearest_image_Å": 12.4}, "run_times": ["r²SCAN relaxation in VASP, with core levels and a triplet's single point, 2 runs (144 to 145 atoms): 872 to 909 s each on 16 vCPUs (AMD EPYC).", "r²SCAN relaxation of the perfect cell in VASP, with core levels and Bader charges (144 atoms): 341 s on 16 vCPUs (AMD EPYC).", "r²SCAN single point in VASP, and its Bader charges in critic2, 3 runs (144 to 145 atoms): 223 to 274 s each on 16 vCPUs (AMD EPYC, Intel Xeon).", "r²SCAN single points without a core hole and with each, in VASP, from a semilocal warm-up, 4 runs (144 to 145 atoms): 580 to 1,393 s each on 16 vCPUs (AMD EPYC, Intel Xeon).", "HSE06 single point without a core hole, in VASP, from a semilocal warm-up, 3 runs (144 to 145 atoms): 1,096 to 2,025 s each on 16 vCPUs (AMD EPYC, Intel Xeon).", "HSE06 single point with a core hole, in VASP, from a semilocal warm-up, 7 runs (144 to 145 atoms): 1,254 to 2,188 s each on 16 vCPUs (AMD EPYC, Intel Xeon).", "PBEsol single points without a core hole and with each, in VASP, from a semilocal warm-up, 4 runs (144 to 145 atoms): 357 to 700 s each on 16 vCPUs (AMD EPYC, Intel Xeon).", "PBEsol single point without a core hole, in VASP, from a semilocal warm-up (144 atoms): 222 s on 16 vCPUs (AMD EPYC)."]}